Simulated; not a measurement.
{"fragment": "N2O", "formula": "N2O", "covered_by": "(EtCp)*, 3 in the cell, or 1.9 a nm²", "abbreviations": {"EtCp": "ethylcyclopentadienyl, C7H9"}, "face": "Rh(111)", "about": "Part of a network of reactions for the thermal atomic layer deposition of Rh on itself. The slab was cut from the crystal at rev-vdW-DF2's lattice (a = 3.811 Å), and is 6.6 Å thick, with its lowest 50% of atoms held. In rev-vdW-DF2's tests of this slab with Cl, CO and an adatom, a finer k-mesh than the energies' moved an energy of adsorption by up to 0.01 eV (0.6%), a wider cell (where the site was the same) by 0.04 eV (2.1%), and more held layers by 0.06 eV (3.0%), where the percentages are of those energies' mean size. The clean slab has no moment in rev-vdW-DF2, but r²SCAN+rVV10 has a magnetic state that is 3 meV an atom lower, which isn't used.", "method": "Plane-wave PAW DFT in our DFT code. rev-vdW-DF2 made the structures and vibrations, from starts that learned potentials proposed, and r²SCAN+rVV10, optB88-vdW and RPBE are single points on those structures. optB88-vdW is close kin to rev-vdW-DF2, so their agreement shows little. RPBE has no dispersion, so it binds large fragments too weakly, to the slab and to each other. A star marks what is adsorbed. Energies are electronic, with no zero-point energy unless they say so. PET-MAD ran with D3 dispersion. The slab is Rh100, with its lowest 50 atoms held, in a cell of 1.57 nm² by 25 Å, with a dipole correction. Its k-mesh is 2×2 shifted for structures and 3×3 for energies, which are extrapolated from a Gaussian smearing of 0.2 eV. Each energy had a search for lower electronic states. rev-vdW-DF2's also tested for a magnet, and the other methods have spin only where it found one. In a bond or a structure the slab's atoms are marked (s) and the layer's (l), and z is from the slab's highest atom under the layer alone. Atoms count as bonded within 1.22 times the sum of their covalent radii plus 0.1 Å, and hollows of different stacking aren't told apart. Wavenumbers are with the slab held still, so by the reduced mass the stretch of a bond to one of its atoms is too low, by up to about half where that atom is much the lighter. The layer is held still too, so the stretch of a heavy atom's bond to one of its light atoms can be several times too low. The layer's copies are spectators, and whatever the equation names is added to them. Every structure has that same count, which stay whole on the slab but are arranged anew, and its energy is taken against the layer alone, as its own search arranged it, which needn't be the lowest way. What is added can squeeze the spectators into the rest of a small cell, which can cost more than on a wide face at this coverage. Only a metal atom that is added, bare or in a complex, may bond to spectators, and not if one of its ligands is their like. Any other bond to one counts as another species, and so as another step. Whether such a layer would form, or last at a process's temperature, isn't tested here.", "the_layer_alone_in_rev-vdW-DF2": {"copies_by_their_bonds": {"C to 1 Rh (×5)": 3}}, "known_errors": ["Against 9 binding energies of H, O and small molecules on Ru, Rh and Ir, derived from measurements, the mean absolute error was 0.33 eV (29% of the mean size) in rev-vdW-DF2, 0.49 (43%) in r²SCAN+rVV10, 0.33 (29%) in optB88-vdW and 0.29 (25%) in RPBE. In rev-vdW-DF2, all of them were too strong. RPBE's error is mostly that of NH₃ and two alkanes, which it binds too weakly or not at all. In rev-vdW-DF2, 7 differences between them of over 0.2 eV (0.61 on average) were 25% off, and 100% had the right sign. So rev-vdW-DF2 missed our pass mark (0.2 eV and 25%, with differences under 50% off and 85% right in sign). Trends between faces are barely tested. No measured case had a halogen, a precursor or a large ligand, or was on Mo or a compound.", "That check is of clean faces. Among spectators only two values were checked, water's binding among O on Ru and CO's barrier to burning among O on Rh (with 0.44 of a layer, against the measured 0.5), and the mean absolute error was 0.18 eV (20% of the mean size) in rev-vdW-DF2, 0.33 (37%) in r²SCAN+rVV10, 0.18 (21%) in optB88-vdW and 0.27 (30%) in RPBE. These are too few for a pass.", "A lower arrangement may exist. A fragment that is no step's reactant has seldom had such a start.", "Of 161 random states and tops on covered faces, a search twice as long from another seed found one lower by over 0.1 eV for 29 (18%), by 1.12 eV at most, and only a higher one for 25. It found one for 1 of the 2 that had none.", "In 14 random cases with no spin in the narrower cells, VASP's r²SCAN+rVV10 gave the saddles' heights over their two ends within 0.008 eV of this program's on average (1.0% of their mean size), and 0.04 eV at worst."], "search": "The learned potential PET-MAD relaxed 56 starts, and then 32 changes to the lowest. The starts brought the free molecule down onto the layer or into a hole in it, or took its poses from the clean face, so a lower form may lie behind a barrier. Some were set aside, as it broke up (2 starts). Another learned potential relaxed the lowest again. DFT relaxed 5 of the proposed structures.", "reaction": "N2O(g) → N2O*", "its_energy_eV": {"covered": {"rev-vdW-DF2": -0.85, "r²SCAN+rVV10": -1.06, "optB88-vdW": -0.94, "RPBE": 0.26, "range": "1.32 eV, 170% of their mean size (0.21 eV without RPBE)", "signs": "differ, but only by RPBE's"}, "clean": {"rev-vdW-DF2": -0.6, "r²SCAN+rVV10": -0.79, "optB88-vdW": -0.57, "RPBE": 0.22}}, "rise_from_the_clean_face_eV": {"rev-vdW-DF2": -0.25, "r²SCAN+rVV10": -0.27, "optB88-vdW": -0.37, "RPBE": 0.04, "range": "0.41 eV, 176% of their mean size (0.12 eV without RPBE)", "signs": "differ, but only by RPBE's"}, "entrance": "PET-MAD pressed the molecule through the layer onto the slab and lifted it off in several ways, and DFT relaxed only the highest point of the lowest one or two, with the height of its centre held and springs that keep its bonds from stretching far, which can raise it. A point whose layer then moved by over 0.8 Å is passed over, so the easiest way in may be lower. It lay 4.2 Å from the slab, and at -0.13 eV against the free molecule in rev-vdW-DF2. So no clear barrier over the gas was seen, but the potential may hide one further in. The layer moved by up to 0.3 Å in that relaxation, so a point further in may lie higher.", "in_rev-vdW-DF2": {"bonded": "N to 1 Rh; O to 1 Rh", "bonded_on_the_clean_face": "N to 2 Rh; N to 1 Rh", "bonds_to_the_slab_Å": {"N1–Rh(s)": [1.99], "O3–Rh(s)": [2.08]}, "own_bonds_Å": {"N1–N2": 1.21, "N2–O3": 1.38}, "bader_charge_e": -0.83, "bader_charges_e": {"N1": -0.32, "N2": 0.09, "O3": -0.6}, "work_function_eV": {"the_layer_alone": 3.77, "with_it": 4.07}, "wavenumbers_cm-1": "112 124 163 310 382 396 578 694 1514", "to_the_nearest_spectators_Å": ["O3–H(l) 2.24", "O3–H(l) 2.25", "O3–H(l) 2.77"], "structure_Å": "N1 0.00 0.00 1.83; N2 -0.36 -0.98 2.45; O3 -0.94 -2.07 1.85; Rh(s) -0.07 0.33 -0.13; Rh(s) -1.42 -2.00 -0.17; H(l) -1.32 -4.25 2.25; H(l) -2.84 -0.98 2.33; H(l) 1.44 -3.40 2.36"}, "notes": ["Some of the clean face's values are from a cell of another width."], "run_times": ["a search for a fragment's layers with the learned potential PET-MAD (196 atoms): 5,414 s on 16 vCPUs (AMD EPYC).", "anneals by molecular dynamics, and relaxations with a learned potential, and not DFT (148 atoms): 151 s on one shared H100.", "relaxations with a learned potential, and not DFT, 2 runs (148 to 151 atoms): 2 to 3 s each on one shared H100.", "rev-vdW-DF2 relaxation of a slab in our DFT code, 9 runs (148 to 151 atoms): 209 to 813 s each on 16 vCPUs (AMD EPYC, Intel Xeon).", "rev-vdW-DF2 single point on a slab in our DFT code, with a search for lower electronic states, 5 runs (148 to 151 atoms): 108 to 1,848 s each on 16 vCPUs (AMD EPYC, Intel Xeon).", "a search for a fragment's poses with the learned potential PET-MAD (103 atoms): 685 s on 16 vCPUs (AMD EPYC).", "a search for a fragment's poses among spectators with the learned potential PET-MAD (151 atoms): 887 s on 16 vCPUs (Intel Xeon).", "r²SCAN+rVV10 single point on a slab in our DFT code, with a search for lower electronic states, 3 runs (148 to 151 atoms): 400 to 562 s each on 16 vCPUs (AMD EPYC).", "optB88-vdW single point on a slab in our DFT code, with a search for lower electronic states, 3 runs (148 to 151 atoms): 141 to 326 s each on 16 vCPUs (AMD EPYC, Intel Xeon).", "RPBE single point on a slab in our DFT code, with a search for lower electronic states, 3 runs (148 to 151 atoms): 106 to 149 s each on 16 vCPUs (AMD EPYC, Intel Xeon).", "rev-vdW-DF2 force constants of an adsorbate by finite differences in our DFT code (151 atoms): 785 s on 16 vCPUs (Intel Xeon).", "rev-vdW-DF2 relaxation with a molecule's height held in our DFT code, with the learned potential PET-MAD choosing the steps, 2 runs (151 atoms): 207 to 309 s each on 16 vCPUs (AMD EPYC, Intel Xeon)."]}